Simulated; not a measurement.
{"property": "formation energy and charge levels of a defect in a 2D semiconductor or insulator", "host": "monolayer phosphorene (black phosphorus)", "formula": "P", "defect": "an adatom of Ru", "symbol": "Ru_ad", "series": ["Adatoms on monolayer phosphorene, with what is put in changing", "Monolayers with Ru as an adatom, with the host changing"], "method": "Plane-wave PAW DFT in our DFT code, on a free-standing monolayer that repeats only in its plane, with no symmetry and no vibrations. r²SCAN+rVV10 made 120 rough relaxations in a cell of 48 sites at one k-point, from different sites, remade bonds, random moves and net spins, and from the lowest neutral shapes among 120 relaxations in a learned potential. The search had no starts from the learned potential PET-MAD. In 3,051 other cases its starts gave a neutral form over 0.1 eV (4% of a typical gap) below the other first starts' in 1.0%, and such a form of another defect in 2.4%. That test covered only neutral states. r²SCAN+rVV10 relaxed the lowest few at each charge in the main cell of 144 sites at Γ, and HSE06, which has no dispersion here, relaxed the lowest few of those, and each charge's shape at the next. r²SCAN+rVV10 also tried HSE06's lowest. rev-vdW-DF2 relaxed only r²SCAN+rVV10's lowest, or failing that HSE06's. Each of these three functionals has its own lattice, which is held. Forces were brought under 0.025 eV/Å. The charges from −2 to +2 were tried. The screened hybrid is a single point on HSE06's structure. It is r²SCAN with a share of exact exchange that follows the sheet's calculated screening, from 7% at short range to 100% at long range. Spin–orbit coupling is only in the values that name it, which are single points with any moment along the normal. Each listed charge's lowest state in the main cell was tested by our DFT code's search for lower electronic states. A charged cell is corrected to a lone defect by our own form of the dielectric-slab correction (after Komsa and others, Phys. Rev. X 4, 031044), with r²SCAN+rVV10's static polarisabilities and the far atoms' potentials.", "lab_check_and_known_error": "This kind missed its lab check for levels, sites and ionisation energies, and passed it for the type of doping. The levels were measured by tunnelling in Mo and W dichalcogenides on substrates, while these sheets are free, and are themselves uncertain by 0.1 to 0.35 eV. With spin–orbit shifts added, HSE06's one-electron levels missed 21 measured depths by 0.30 eV on average (14% of the gap, against a mark of 10%), mostly by being shallower, and ordered 87% of clearly different pairs rightly. Its charge transition levels missed 12 by 0.29 eV (15%), the screened hybrid's by 0.27 (14%), and both ordered only 55% rightly. HSE06 had the measured type of doping in 24 of 26 cases, and the site, shape or spin in 10 of 14, some of them measured on thicker crystals, and two hosts' ionisation energies missed by 3% on average. Before doubtful measurements were set aside those were 25 of 29, 10 of 15 and, for three hosts, 6%. No formation energy was checked against a measurement. In r²SCAN+rVV10, and mostly in Mo and W dichalcogenides, a cell about twice as large moved formation energies and levels by 0.02 eV on average (under 1% of the mean energy or gap), though a shallow carrier's can move by 0.2. In that functional VASP repeated 49 formation energies to 0.02 eV on average (0.7% of their mean size), and 99 levels to under 0.01 eV (0.3% of the gap). In 59 cases from across this kind, a search with three times the starts found an HSE06 state that was over 0.1 eV lower (4% of a typical gap) at 10 of 195 charges, by up to 0.85 eV, though at none in a Mo or W dichalcogenide.", "definitions": "A defect counts as named while its guests stay near their sites and no other atom leaves its own by most of a bond. Other defects of the same atoms, such as swaps, weren't searched in full. Charge transition levels are thermodynamic, between the lowest shapes and spins found at each charge, and include the weakly screened energy of charging a sheet in vacuum. Of the band gaps, only the screened hybrid's and G₀W₀'s have that energy too, so a level just beyond another method's edge (a negative depth) can be inside a free sheet's gap. The screened hybrid's depths can be a few tenths of an eV too large, as its gap is mostly wider than G₀W₀'s and lacks spin–orbit coupling. A substrate or a dielectric would narrow the gap, and make donors and acceptors shallower. A carrier spreads over the cell if its mean weight on the outer half of the atoms is over 60% of that on all. A charge that is only such a carrier isn't counted, and a method that doesn't hold a charge has no value for its levels. A defect that is positive at mid-gap acts as a donor, and one that is negative as an acceptor, while a neutral one may still be a deep trap. There two charges are given where a level lies within 0.1 eV, and a neutral defect's spread carrier counts as given up. The screening length is 2π times the in-plane polarisability. One-electron levels are Kohn–Sham eigenvalues above that method's valence band, aligned by the far atoms with no charge correction. They're among the ten bands on either side of the last filled one, less those that spread over the cell. Without spin or spin–orbit coupling each holds two electrons. HSE06's solid reservoirs have r²SCAN+rVV10's cells, which are scaled to its own minimum unless they hold layers, chains or molecules. In a limit that is rich in one of the host's elements, the monolayer sets the other's, and no further compound is considered. A method in which the monolayer is unstable against its elements has no such limits. Heights count from the bent sheet, and nearest atoms are in Å from the defect's middle, with z along the normal. Moments are Hirshfeld's. A small v is a vacancy.", "notes": ["HSE06 suits metals poorly, so its formation energies that rest on metallic Ru are less sure, though the levels don't rest on that. In HSE06, r²SCAN+rVV10 and rev-vdW-DF2 that metal has a cohesion of about 5.3, 6.7 and 7.2 eV an atom.", "Ru_ad(0) is counted, in r²SCAN+rVV10 and the runs that start from it, with a net spin of 0 μB and another shape. There: One P lies 1.10 Å outwards and 0.65 Å sideways from a site of P, with 1 Ru at 2.12 Å and 1 P at 2.18 Å. From it, that site's other neighbours are 2 P at 3.11 and 3.16 Å. One Ru lies 0.39 Å beyond the sheet's outer plane of atoms, in a hollow, with 5 P at 2.12, 2.32, 2.36 and 2.38 (×2) Å. The sheet bends by 0.3 Å across the cell.", "Ru_ad(0) has another spin within 0.05 eV in HSE06, so its spin is undecided.", "Ru_ad(-1) bends or strains the whole cell, so its energy depends on the cell's size.", "In HSE06 the level to the charge +2 lies well inside the valence band, and isn't listed.", "In HSE06 the level to the charge -2 lies well inside the conduction band, and isn't listed."], "host_values": {"lattice_constants_Å": {"HSE06": [3.284, 4.583], "r²SCAN+rVV10": [3.288, 4.587], "rev-vdW-DF2": [3.309, 4.541]}, "bonds_in_HSE06_Å": {"P–P": [2.2, 2.23]}, "band_gap_eV": {"HSE06": 1.6, "screened hybrid": 2.15, "r²SCAN+rVV10": 1.03, "rev-vdW-DF2": 0.78, "r²SCAN+rVV10 with spin–orbit coupling": 1.03, "G₀W₀ from r²SCAN, on HSE06's structure": 2.18}, "valence_band_from_the_vacuum_eV": {"HSE06": -5.46, "screened hybrid": -5.76, "r²SCAN+rVV10": -5.2, "rev-vdW-DF2": -5.16, "r²SCAN+rVV10 with spin–orbit coupling": -5.2}, "static_screening_length_in_r²SCAN+rVV10_Å": 32.4}, "formation_energy_when_neutral_eV": {"caution": "Some of these results are doubtful; see the notes after them.", "from hcp Ru": {"HSE06": 1.45, "r²SCAN+rVV10": 1.84, "rev-vdW-DF2": 1.68}, "notes_on_the_results": {"caution": ["At the charge 0, r²SCAN+rVV10 has another shape or spin than HSE06, and rev-vdW-DF2 starts from that."]}}, "energy_released_as_the_free_neutral_atom_joins_the_sheet_eV": {"HSE06": 3.83, "r²SCAN+rVV10": 4.83, "rev-vdW-DF2": 5.48}, "charge_with_the_Fermi_level_at_mid_gap": {"HSE06": "0", "screened hybrid": "0", "r²SCAN+rVV10": "0", "rev-vdW-DF2": "0"}, "charges_stable_within_the_gap": {"HSE06": [1, 0, -1], "screened hybrid": [1, 0, -1]}, "charge_transition_levels": [{"transition": "(+1/0)", "caution": "Some of these results are doubtful; see the notes after them.", "from_the_vacuum_eV": {"HSE06": -5.31, "screened hybrid": -5.35, "r²SCAN+rVV10": -5.42, "rev-vdW-DF2": -5.65, "r²SCAN+rVV10 with spin–orbit coupling": -5.42}, "above_the_valence_band_eV": {"HSE06": 0.15, "screened hybrid": 0.41, "r²SCAN+rVV10": -0.22, "rev-vdW-DF2": -0.49, "r²SCAN+rVV10 with spin–orbit coupling": -0.22}, "below_the_conduction_band_eV": {"HSE06": 1.45, "screened hybrid": 1.74, "r²SCAN+rVV10": 1.25, "rev-vdW-DF2": 1.27, "r²SCAN+rVV10 with spin–orbit coupling": 1.26}, "notes_on_the_results": {"caution": ["At the charge 0, r²SCAN+rVV10 has another shape or spin than HSE06, and rev-vdW-DF2 starts from that."]}}, {"transition": "(0/-1)", "caution": "Some of these results are doubtful; see the notes after them.", "from_the_vacuum_eV": {"HSE06": -4.12, "screened hybrid": -4.17, "r²SCAN+rVV10": -4.1, "rev-vdW-DF2": -4.08, "r²SCAN+rVV10 with spin–orbit coupling": -4.11}, "above_the_valence_band_eV": {"HSE06": 1.34, "screened hybrid": 1.59, "r²SCAN+rVV10": 1.09, "rev-vdW-DF2": 1.08, "r²SCAN+rVV10 with spin–orbit coupling": 1.09}, "below_the_conduction_band_eV": {"HSE06": 0.26, "screened hybrid": 0.56, "r²SCAN+rVV10": -0.06, "rev-vdW-DF2": -0.29, "r²SCAN+rVV10 with spin–orbit coupling": -0.06}, "notes_on_the_results": {"caution": ["At the charge 0, r²SCAN+rVV10 has another shape or spin than HSE06, and rev-vdW-DF2 starts from that. At the charge -1 the same atoms were 1.2 eV lower as another defect, in r²SCAN+rVV10's rough search, which isn't counted."]}}], "agreement_of_the_methods": "HSE06, r²SCAN+rVV10 and rev-vdW-DF2 agree on the sign of the formation energy from the elements, and span 0.39 eV, or 21% of the largest. HSE06, screened hybrid, r²SCAN+rVV10 and rev-vdW-DF2 agree on its charge at mid-gap. From the vacuum, the 4 functionals' (+1/0) levels span 0.34 eV, or 21% of HSE06's gap. From the vacuum, the 4 functionals' (0/-1) levels span 0.09 eV, or 6% of HSE06's gap.", "states": [{"charge": 1, "method": "HSE06", "net_spin_μB": 1, "structure": "One Ru lies 1.22 Å beyond the sheet's outer plane of atoms, in a hollow, with 4 P at 2.19, 2.29 (×2) and 2.95 Å. The sheet bends by 0.5 Å across the cell.", "largest_moments_μB": ["Ru 0.73", "P 0.06", "P 0.06"], "Bader_charges_e": ["Ru +0.12"], "one_electron_levels_in_the_gap_eV": {"HSE06": ["0.80: up, empty, 63% on P, 37% on Ru", "1.45: up, empty, 87% on P, 13% on Ru", "1.05: down, empty, 62% on P, 38% on Ru", "1.25: down, empty, 57% on P, 43% on Ru", "1.51: down, empty, 92% on P, 8% on Ru"], "r²SCAN+rVV10 with spin–orbit coupling": ["0.36: empty", "0.59: empty", "0.64: empty", "0.95: empty"]}, "charge_correction_eV": 0.63, "nearest_atoms": ["Ru 0.00 0.00 1.85", "P 0.00 1.74 0.51", "P 1.50 -1.10 0.52", "P -1.51 -1.10 0.52", "P 0.00 -2.69 0.62"]}, {"charge": 0, "method": "HSE06", "net_spin_μB": 2, "structure": "One Ru lies 1.26 Å beyond the sheet's outer plane of atoms, in a hollow, with 3 P at 2.21 and 2.29 (×2) Å. The sheet bends by 0.3 Å across the cell.", "largest_moments_μB": ["Ru 1.35", "P 0.08", "P 0.08", "P 0.07"], "Bader_charges_e": ["Ru +0.05"], "one_electron_levels_in_the_gap_eV": {"HSE06": ["0.04: up, filled, 72% on P, 28% on Ru", "0.24: up, filled, 70% on P, 30% on Ru"], "r²SCAN+rVV10 with spin–orbit coupling": ["0.87 (×2): empty"]}, "nearest_atoms": ["Ru 0.00 0.00 2.04", "P 0.00 1.77 0.72", "P 1.46 -1.18 0.74", "P -1.46 -1.18 0.74", "P 0.00 -2.81 0.67"], "next_states_found": [{"higher_by_eV": {"HSE06": 0.03}, "net_spin_μB": 0, "structure": "One P lies 1.11 Å outwards and 0.63 Å sideways from a site of P, with 1 Ru at 2.11 Å and 1 P at 2.18 Å. From it, that site's other neighbours are 2 P at 3.08 and 3.14 Å. One Ru lies 0.41 Å outwards and 1.39 Å sideways from a site of P, with 5 P at 2.11, 2.31, 2.35, 2.38 and 2.40 Å. The sheet bends by 0.3 Å across the cell."}, {"higher_by_eV": {"HSE06": 0.33}, "net_spin_μB": 0, "structure": "One P lies 0.85 Å outwards and 0.63 Å sideways from a site of P, with 2 P at 2.09 and 2.14 Å and 1 Ru at 2.31 Å. From it, that site's other neighbours are 1 P at 3.34 Å. One P lies 1.13 Å inwards and 0.25 Å sideways from a site of P, with 2 P at 2.20 Å and 1 Ru at 2.28 Å. From it, that site's other neighbours are 1 P at 2.80 Å. One Ru lies 0.24 Å beyond the sheet's outer plane of atoms, in a hollow, with 5 P at 2.28, 2.31 (×2), 2.35 and 2.50 Å. Those two sites are 3.28 Å apart, in one plane of atoms. The sheet bends by 0.7 Å across the cell."}]}, {"charge": -1, "method": "HSE06", "net_spin_μB": 1, "structure": "One P lies 0.97 Å outwards and 0.59 Å sideways from a site of P, with 2 P at 2.13 and 2.17 Å and 1 Ru at 2.31 Å. From it, that site's other neighbours are 1 P at 3.40 Å. One P lies 0.99 Å inwards and 0.19 Å sideways from a site of P, with 2 P at 2.18 and 2.20 Å and 1 Ru at 2.28 Å. From it, that site's other neighbours are 1 P at 2.79 Å. One Ru lies 0.24 Å beyond the sheet's outer plane of atoms, in a hollow, with 5 P at 2.28, 2.31 (×3) and 2.47 Å. Those two sites are 3.29 Å apart, in one plane of atoms. The sheet bends by 0.7 Å across the cell.", "largest_moments_μB": ["Ru 0.52", "P 0.14"], "Bader_charges_e": ["P -0.08", "P -0.11", "Ru +0.09"], "one_electron_levels_in_the_gap_eV": {"HSE06": ["0.31: up, filled, 85% on P, 16% on Ru", "0.50: up, filled, 83% on P, 17% on Ru", "0.40: down, filled, 87% on P, 13% on Ru", "1.50: down, empty, 71% on P, 29% on Ru"], "r²SCAN+rVV10 with spin–orbit coupling": ["0.29: filled", "0.34: filled", "0.43: filled", "0.89: empty"]}, "charge_correction_eV": 0.61, "nearest_atoms": ["P 1.70 0.61 1.95", "P -1.58 0.06 -0.30", "Ru 0.14 -0.77 0.95", "P -3.29 1.09 0.56", "P -0.10 1.64 1.46", "P 3.39 1.70 1.13", "P -1.94 -1.15 -2.11", "P 1.21 -0.84 -1.09", "P -0.20 -2.94 0.21", "P 0.01 2.31 -0.70", "P -3.32 2.38 -1.25", "P 4.84 0.08 0.96", "P -0.13 -2.44 -1.96", "P -5.04 -0.22 0.43"], "next_states_found": [{"higher_by_eV": {"HSE06": 0.29}, "net_spin_μB": 1, "structure": "One P lies 1.05 Å outwards and 0.73 Å sideways from a site of P, with 1 Ru at 2.18 Å and 1 P at 2.20 Å. From it, that site's other neighbours are 2 P at 3.10 and 3.18 Å. One Ru lies 0.42 Å beyond the sheet's outer plane of atoms, in a hollow, with 5 P at 2.18, 2.30, 2.32 and 2.34 (×2) Å. The sheet bends by 0.4 Å across the cell."}, {"higher_by_eV": {"HSE06": 0.43}, "net_spin_μB": 1, "structure": "One Ru lies 1.23 Å beyond the sheet's outer plane of atoms, in a hollow, with 3 P at 2.17 and 2.21 (×2) Å."}]}], "lowest_neutral_shapes_of_the_search": [{"method": "r²SCAN+rVV10, roughly, in the small cell", "above_the_lowest_eV": 0.0, "net_spin_μB": 0, "structure": "One P lies 1.09 Å outwards and 0.67 Å sideways from a site of P, with 1 Ru at 2.12 Å and 1 P at 2.19 Å. From it, that site's other neighbours are 2 P at 3.08 and 3.22 Å. One Ru lies 0.36 Å outwards and 1.35 Å sideways from a site of P, with 5 P at 2.12, 2.32, 2.36 (×2) and 2.42 Å. The sheet bends by 0.3 Å across the cell."}, {"method": "r²SCAN+rVV10, roughly, in the small cell", "above_the_lowest_eV": 0.23, "net_spin_μB": 2, "structure": "One Ru lies 1.26 Å beyond the sheet's outer plane of atoms, in a hollow, with 3 P at 2.21 and 2.28 (×2) Å."}, {"method": "r²SCAN+rVV10, roughly, in the small cell", "above_the_lowest_eV": 0.48, "net_spin_μB": 0, "structure": "One Ru lies 0.94 Å beyond the sheet's outer plane of atoms, in a hollow, with 4 P at 2.13, 2.20, 2.31 and 2.40 Å. Of the host's atoms, these have drawn apart: P–P from 2.21 to 3.02 Å. The sheet bends by 0.3 Å across the cell."}, {"method": "r²SCAN+rVV10, roughly, in the small cell", "above_the_lowest_eV": 0.56, "net_spin_μB": 0, "structure": "One Ru lies 1.14 Å beyond the sheet's outer plane of atoms, in a hollow, with 4 P at 2.18, 2.21 (×2) and 2.69 Å. The sheet bends by 0.2 Å across the cell."}], "run_times": ["r²SCAN+rVV10 single point in our DFT code (48 atoms): 12 s on 4 vCPUs (AMD EPYC).", "r²SCAN+rVV10 rough relaxations of the search, up to eight in turn, in our DFT code, 21 runs (49 atoms): 71 to 2,636 s each on 4 vCPUs (AMD EPYC 9755).", "relaxations with a learned potential, and not DFT (49 atoms): 3 s on one shared H100.", "r²SCAN+rVV10 single point in our DFT code, 7 runs (144 to 145 atoms): 32 to 160 s each on 16 vCPUs (AMD EPYC, AMD EPYC 9755, Intel Xeon 6975P-C).", "r²SCAN+rVV10 relaxation in our DFT code, 15 runs (145 atoms): 165 to 685 s each on 16 vCPUs (AMD EPYC 9755, Intel Xeon 6975P-C).", "HSE06 single point in our DFT code (144 atoms): 13 s on one H200.", "HSE06 relaxation in our DFT code, 14 runs (145 atoms): 13 to 32 s each on one H100.", "HSE06 search for a lower electronic state in our DFT code, 6 runs (145 atoms): 30 to 49 s each on one H100.", "r²SCAN+rVV10 search for a lower electronic state in our DFT code, 5 runs (145 atoms): 281 to 695 s each on 16 vCPUs (AMD EPYC 9755).", "screened hybrid single point in our DFT code (144 atoms): 35 s on one H200.", "screened hybrid single point with a search for a lower electronic state in our DFT code, 5 runs (145 atoms): 42 to 118 s each on one H100.", "rev-vdW-DF2 single point in our DFT code (144 atoms): 20 s on 16 vCPUs (AMD EPYC).", "rev-vdW-DF2 relaxation with a search for a lower electronic state in our DFT code, 5 runs (145 atoms): 136 to 415 s each on 16 vCPUs (AMD EPYC 9755).", "r²SCAN+rVV10 spin–orbit single point in our DFT code (144 atoms): 10 s on one H100.", "r²SCAN+rVV10 spin–orbit single point with a search for a lower electronic state in our DFT code, 5 runs (145 atoms): 19 to 28 s each on one H100."]}